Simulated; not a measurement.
{"formula": "Ga2AsP", "space_group": "P-4m2", "property": "point defect", "of": {"defect": "P on Ga's site"}, "method": {"name": "HSE06 supercell at one k-point, with the atoms held where r²SCAN left them after a search in PBEsol, and corrected for its size", "program": "VASP 6.6.1, with our DFT code for the band gap and the permittivities, and pydefect 0.10.1 for the correction", "known_error": "This sort of defect wasn't checked systematically, but donors' levels deeper than 0.1 eV were 0.3 eV from measured ones on average, and anion vacancies' 0.5 eV."}, "notes": ["Only the nearest neighbours are listed, so longer bonds may be left out.", "The remaining notes are on the crystal's structure and ground state.", "The gap in r²SCAN is typically 20 to 30% too narrow, by our tests."], "caution": "Some of these results are doubtful; see the notes after them.", "values": {"host_band_gap_eV": 1.89, "stable_charges": [2, 1, 0, -1], "transition_levels": [{"charges": "+2/+1", "above_valence_band_eV": 0.87, "below_conduction_band_eV": 1.02}, {"charges": "+1/0", "above_valence_band_eV": 1.08, "below_conduction_band_eV": 0.81}, {"charges": "0/-1", "above_valence_band_eV": 1.77, "below_conduction_band_eV": 0.12}]}, "structure": {"cell": {"a": 3.929, "c": 5.559}, "sites": [["Ga", "2g", 0, 0.5, 0.2585], ["As", "1a", 0, 0, 0], ["P", "1c", 0.5, 0.5, 0.5]], "relaxed_in": "r²SCAN", "starting_structure": "an ordered model of a disordered alloy, made by putting other elements into a structure from the Materials Project or the Crystallography Open Database and relaxing it with the learned potential PET-OMat"}, "ground_state": {"method": "r²SCAN", "program": "our DFT code", "energy_above_hull_meV_per_atom": 8, "magnetic_order": "none"}, "notes_on_the_results": {"notes": ["Charges from +2 to −2 were calculated, in a supercell of 48 atoms whose images lie 10.4 Å apart. There, at one mean-value k-point, away from Γ, VASP relaxed 18 defect structures with PBEsol, and then, with r²SCAN, the best at each charge that the defect held. A relaxation stops, often at its first step in the second functional, once it is predicted to gain under 4 meV more in the first or 8 meV in the second, and that gain is counted. One that runs out of steps may have up to 50 meV left. The size correction (after Kumagai and Oba) uses a static permittivity of 12.3.", "VASP then ran HSE06 on five of the defect's structures and on the perfect cell, with the atoms held. Those are the states that were stable in r²SCAN or might become so, and the hybrid hasn't tested any other charge. The valence-band top is the perfect cell's highest level, moved by r²SCAN's step from its k-point to the true top, and the gap of 1.9 eV is HSE06's by our DFT code.", "As the Fermi level rises through the gap, the defect's charge goes from +2 to +1, then 0, then −1. (+2/+1) lies 0.87 eV above the valence-band top and 1.02 eV below the conduction-band bottom. (+1/0) lies 1.08 eV above the valence-band top and 0.81 eV below the conduction-band bottom. (0/−1) lies 1.77 eV above the valence-band top and 0.12 eV below the conduction-band bottom.", "Counting from the valence-band top, the study from r²SCAN's energies, in the same gap, has (+2/+1) at 0.70 eV; (+1/0) at 0.96 eV; (0/−1) at 1.64 eV.", "At a charge of +2, it has 2 P at 2.26 Å and 2 As at 2.37 Å, where Ga had 2 P at 2.38 Å and 2 As at 2.43 Å. At a charge of +1, with one unpaired electron and 75% of the atoms' spin on three P and two As, it has 2 P at 2.32 Å and 2 As at 2.43 Å, where Ga had 2 P at 2.38 Å and 2 As at 2.43 Å. At a charge of 0, it has 2 P at 2.37 to 2.61 Å and 2 As at 2.42 Å, where Ga had 2 P at 2.38 Å and 2 As at 2.43 Å. At a charge of −1, with one unpaired electron and 57% of the atoms' spin on two P, it has 2 P at 2.28 to 2.40 Å and 1 As at 2.36 Å, where Ga had 2 P at 2.38 Å and 2 As at 2.43 Å, and lies 1.0 Å off the site.", "The charge +1 is stable by only 0.11 eV, which is within this method's error, so it may not be stable at all.", "Another form of this crystal is 4 meV per atom lower, so this one may be unstable to a distortion that this supercell can't hold."]}, "run_times": {"this_property": ["Our DFT code, r²SCAN single point (4 atoms, 96 k-points): 5 s on 4 vCPUs (AMD EPYC).", "Our DFT code, HSE06 single point with band energies (4 atoms, 108 k-points, bands at 1 k-point): 13 s on 16 vCPUs (AMD EPYC).", "Our DFT code, r²SCAN single point with band energies (4 atoms, 216 k-points, bands at 4 k-points): 7 s on 4 vCPUs (AMD EPYC).", "Our DFT code, r²SCAN DFPT Γ-point phonons, permittivity and Born charges with their ground state (4 atoms, 245 k-points, 1,183-point k-mesh for the density and further k-points of its own for the field's response): 41 s on 4 vCPUs (AMD EPYC).", "pydefect, finite-size charge corrections, 20 runs: 2 s each on 4 vCPUs (AMD EPYC), summing to 40 s.", "Its runs, timed or not, include those on the perfect crystal, and the semilocal search for the defect's structures."]}}